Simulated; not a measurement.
{"material": "amorphous SiO₂/largely crystalline HfO₂ with an oxide layer of 75% Ho and 25% Ce", "family": "dipole layers between amorphous silica and largely crystalline hafnia", "design": {"dopant": "Ho", "codopant": "Ce", "share": 25}, "added_cations_1e14_per_cm2": {"Ce": 1.81, "Ho": 5.44}, "method": "Learned potentials made this structure. NEP89 quenched the two films, and PET-MAD relaxed them, and then, with every mass set to 25 u, melted the middle of the stack at 5000 K, held it at 3200 K for 4.5 ps, cooled it to 1400 K in 9 ps and then to 100 K, and relaxed it. r²SCAN in our DFT code at 500 eV (PAW, Γ point, dipole correction) then relaxed it for up to 12 steps, towards 0.12 eV/Å. Atoms tagged 0 stayed where the potentials put them, and those tagged 2 moved as one body. The undoped stacks' and crystalline oxides' values were calculated beforehand in our DFT code, with the same PAW files. A threshold shift is the vacuum step of a blank, which is the same stack with a layer of HfO₂, less this stack's. The learned potential is poor for open 4f shells, so it melted Y in place of Ho, and only the DFT relaxation tells the two apart. There Ho is trivalent, with its 4f electrons held in the core, so their levels are left out of the gap.", "check_against_measurements": "This method missed its check: for six elements, differences between mean shifts were 0.32 V off, where 0.25 was allowed and predicting no change gives 0.44. That supports a large change's direction, and not its size. The other quantities are unchecked. No measured shift was compared for Ce. No measured shift was compared for Ho.", "limits": "There is no silicon channel, gate metal or fixed charge, and the layer was put at the interface by hand. The potentials have no explicit long-range electrostatics. PET-MAD's energies favour large dipoles more than r²SCAN's do, so it probably exaggerates differences between layers. The slab's free faces can set its gap. The melt's height is fixed by an assumed volume for each oxide, which the added thickness mostly repeats.", "note": "This is one small glass. Its step scatters from glass to glass by 0.6 to 1.2 V, depending on the layer, so only the mean of many is a prediction. A state's shares are as our DFT code divides it among the atoms, and another division would give other shares.", "caution": "Some of these results are doubtful; see the notes after them.", "zero_of_the_shifts": "The blank only adds HfO₂ to HfO₂, which should shift nothing, yet its vacuum step lies 0.26 ± 0.05 V from that of the stack with no layer, for an unknown cause. So the zero of these shifts is unsure by about that much, and those from the blank were mostly more negative than the measured ones.", "threshold_shift_of_all_cells_V": {"mean": -0.411, "standard_error": 0.067, "cells": 126, "mean_from_the_stack_with_no_layer": -0.133}, "r2SCAN": {"vacuum_step_hafnia_less_silica_eV": -0.859, "slab_gap_eV": 1.266, "highest_filled_state_shares": {"O": 0.95, "Si": 0.0, "Hf": 0.05, "Ho": 0.0, "Ce": 0.0}, "lowest_empty_state_shares": {"O": 0.03, "Si": 0.0, "Hf": 0.0, "Ho": 0.0, "Ce": 0.97}, "threshold_shift_V": -0.057, "largest_force_left_eV_per_angstrom": 0.114, "dopants": {"Ce": {"effective_coordination_number": 4.82, "oxygen_bond_angstrom": 2.241, "share_of_its_oxygens_on_Si": 0.33, "share_of_its_oxygens_on_Hf": 0.75}, "Ho": {"effective_coordination_number": 4.89, "oxygen_bond_angstrom": 2.231, "share_of_its_oxygens_on_Si": 0.5, "share_of_its_oxygens_on_Hf": 0.58}}, "Si_O_Si_bridges": 41, "oxygens_on_one_Si": 14, "O_O_bonds": 0}, "structure_from_the_learned_potentials": {"cell_angstrom": [10.5, 10.5, 30.0], "elements": "O O O O O O O O O O Si O O Si O Si O Si Si Si O O Si O Si Si O O O O O O O O O Si Si Si Si O O O O Si Si Si Si O O O O O O Si O Si Si Si O Si Si O O O Si O O O O O O O O O Hf O O Hf O O O O Hf Hf O Hf Hf O O O O O O O Hf Hf Hf O O O Hf O O O O Hf O O O O O Hf Hf O O O O Hf O O O Hf Hf O O Hf Hf O O O Hf O Hf O O Hf Hf O Hf O Hf O O O Ho Ho O Ho O O O O O O O Ce Ho Ce Ho O O O O Ho O", "tags": "111111010110011001101100110001111110100000001100101011010100010101000000212212122222111121121111122112211112221212222211212122112222211111212211111111111111111111111", "positions_angstrom": [[1.524, 6.933, 12.292], [1.824, 4.715, 11.112], [9.232, 10.006, 11.122], [1.276, 0.083, 10.592], [9.91, 3.798, 10.618], [7.128, 2.225, 17.355], [4.453, 9.65, 7.122], [9.1, 0.286, 13.698], [8.537, 1.467, 6.673], [9.475, 6.24, 11.489], [2.674, 5.763, 11.998], [7.376, 3.233, 5.36], [0.946, 4.693, 7.362], [1.905, 0.865, 11.87], [5.789, 0.392, 11.076], [6.876, 3.673, 9.284], [5.668, 2.308, 6.885], [5.103, 1.405, 12.203], [0.977, 3.431, 10.715], [7.638, 4.477, 6.401], [7.524, 4.723, 10.361], [7.021, 2.107, 9.655], [7.037, 1.801, 6.146], [3.736, 7.984, 9.181], [4.502, 9.896, 17.338], [10.313, 10.238, 9.935], [4.227, 7.091, 6.774], [0.634, 2.072, 6.954], [2.06, 8.692, 7.255], [9.852, 8.294, 13.04], [1.343, 2.626, 14.703], [3.948, 6.156, 11.024], [5.388, 0.932, 13.757], [1.166, 10.333, 15.958], [10.365, 5.81, 13.988], [10.15, 5.696, 7.386], [10.435, 6.836, 12.671], [1.544, 3.213, 7.691], [5.978, 0.838, 9.532], [6.539, 0.26, 5.768], [0.088, 8.867, 9.088], [5.784, 6.479, 8.751], [7.687, 3.846, 7.899], [4.573, 2.698, 8.011], [5.945, 8.176, 12.598], [4.83, 7.076, 9.985], [0.469, 8.68, 7.506], [9.09, 5.178, 6.261], [5.843, 7.831, 10.998], [5.279, 3.87, 8.926], [3.5, 1.08, 11.954], [10.352, 9.984, 6.73], [1.135, 2.295, 11.842], [8.864, 9.553, 12.656], [9.738, 0.863, 8.86], [9.03, 5.314, 14.994], [5.798, 6.813, 7.144], [9.109, 5.169, 10.334], [4.536, 1.378, 8.967], [9.944, 0.983, 7.26], [3.575, 8.362, 7.592], [6.167, 6.858, 13.563], [6.461, 5.6, 6.314], [7.908, 7.444, 19.079], [6.073, 9.755, 6.985], [5.493, 2.944, 12.089], [9.519, 5.755, 8.879], [6.605, 8.215, 6.833], [3.15, 3.108, 7.35], [6.627, 10.364, 8.401], [1.504, 2.949, 9.279], [10.481, 7.232, 6.989], [4.635, 1.347, 22.822], [9.922, 4.463, 16.113], [1.133, 8.068, 24.212], [1.13, 9.322, 22.629], [6.402, 0.079, 20.92], [6.381, 5.484, 23.112], [6.41, 2.81, 20.67], [1.135, 6.597, 22.824], [6.381, 4.109, 24.582], [8.129, 9.324, 22.629], [9.882, 5.486, 23.112], [4.634, 2.817, 24.214], [5.369, 4.027, 15.384], [1.294, 4.352, 20.357], [9.323, 3.126, 17.677], [8.612, 4.869, 18.647], [8.132, 6.6, 22.822], [4.478, 0.714, 16.392], [6.214, 8.129, 20.737], [1.136, 4.071, 22.632], [0.557, 3.225, 18.634], [10.053, 8.124, 20.357], [5.949, 6.612, 19.359], [0.85, 9.707, 20.518], [9.81, 6.611, 18.978], [2.884, 1.669, 24.639], [2.882, 4.11, 24.59], [9.47, 1.5, 16.305], [4.465, 3.512, 20.52], [9.878, 1.671, 24.639], [2.884, 6.921, 24.64], [6.545, 5.392, 20.905], [4.654, 1.842, 19.176], [4.519, 4.728, 16.965], [4.873, 4.728, 19.0], [6.382, 9.361, 24.587], [8.133, 1.352, 22.813], [4.632, 6.599, 22.82], [2.841, 10.241, 20.965], [9.88, 0.234, 23.113], [8.057, 9.066, 20.46], [6.381, 6.918, 24.639], [9.882, 6.92, 24.638], [4.638, 9.324, 22.627], [4.63, 4.072, 22.631], [2.882, 0.235, 23.112], [4.124, 7.606, 19.451], [9.879, 5.138, 20.912], [1.131, 1.347, 22.829], [4.639, 9.403, 20.325], [4.634, 8.068, 24.212], [8.404, 6.641, 15.64], [2.883, 9.362, 24.581], [8.132, 2.818, 24.208], [0.31, 1.022, 14.699], [0.744, 0.204, 18.81], [8.132, 4.076, 22.626], [6.387, 1.668, 24.636], [8.132, 8.069, 24.213], [9.881, 4.112, 24.583], [6.385, 0.232, 23.111], [1.269, 5.944, 19.095], [8.223, 10.281, 18.908], [8.056, 4.045, 20.518], [6.731, 1.322, 19.224], [9.761, 0.1, 21.098], [1.132, 2.82, 24.216], [5.791, 6.411, 17.31], [2.883, 5.482, 23.116], [9.877, 9.362, 24.584], [0.2, 7.872, 17.676], [3.005, 5.114, 21.04], [5.889, 4.618, 13.424], [1.711, 4.601, 15.137], [4.39, 8.679, 16.254], [2.472, 7.48, 17.868], [7.991, 4.4, 14.174], [3.173, 5.155, 13.402], [5.665, 9.917, 18.489], [1.602, 0.118, 13.279], [2.564, 2.739, 20.256], [4.636, 8.876, 13.203], [7.324, 9.058, 12.795], [7.008, 1.22, 15.472], [6.559, 7.69, 15.694], [2.507, 1.697, 18.256], [9.826, 9.908, 17.348], [2.993, 3.336, 17.052], [7.38, 9.807, 15.996], [3.0, 5.941, 16.459], [8.569, 2.4, 19.481], [3.598, 10.191, 14.468], [3.187, 9.773, 18.315]]}, "structure_after_r2SCAN": {"cell_angstrom": [10.5, 10.5, 30.0], "elements": "O O O O O O O O O O Si O O Si O Si O Si Si Si O O Si O Si Si O O O O O O O O O Si Si Si Si O O O O Si Si Si Si O O O O O O Si O Si Si Si O Si Si O O O Si O O O O O O O O O Hf O O Hf O O O O Hf Hf O Hf Hf O O O O O O O Hf Hf Hf O O O Hf O O O O Hf O O O O O Hf Hf O O O O Hf O O O Hf Hf O O Hf Hf O O O Hf O Hf O O Hf Hf O Hf O Hf O O O Ho Ho O Ho O O O O O O O Ce Ho Ce Ho O O O O Ho O", "tags": "111111010110011001101100110001111110100000001100101011010100010101000000212212122222111121121111122112211112221212222211212122112222211111212211111111111111111111111", "positions_angstrom": [[1.542, 7.03, 12.122], [1.806, 4.79, 10.988], [9.258, 10.0, 11.051], [1.328, 0.162, 10.421], [9.897, 3.826, 10.645], [7.129, 2.084, 16.909], [4.453, 9.65, 7.122], [9.078, 0.361, 13.514], [8.537, 1.467, 6.673], [9.454, 6.325, 11.427], [2.654, 5.805, 11.918], [7.376, 3.233, 5.36], [0.946, 4.693, 7.362], [1.943, 0.899, 11.718], [5.81, 0.359, 11.058], [6.876, 3.673, 9.284], [5.668, 2.308, 6.885], [5.127, 1.393, 12.157], [0.968, 3.475, 10.69], [7.638, 4.477, 6.401], [7.514, 4.729, 10.368], [7.024, 2.105, 9.644], [7.037, 1.801, 6.146], [3.736, 7.984, 9.181], [4.379, 9.827, 17.027], [10.341, 10.25, 9.886], [4.227, 7.091, 6.774], [0.634, 2.072, 6.954], [2.06, 8.692, 7.255], [9.87, 8.34, 13.003], [1.561, 2.45, 14.681], [3.996, 6.166, 11.022], [5.392, 0.875, 13.689], [1.146, 10.156, 15.639], [10.455, 5.836, 13.826], [10.15, 5.696, 7.386], [10.478, 6.902, 12.564], [1.544, 3.213, 7.691], [5.978, 0.838, 9.532], [6.539, 0.26, 5.768], [0.088, 8.867, 9.088], [5.784, 6.479, 8.751], [7.687, 3.846, 7.899], [4.573, 2.698, 8.011], [5.95, 8.201, 12.465], [4.844, 7.084, 9.96], [0.469, 8.68, 7.506], [9.09, 5.178, 6.261], [5.932, 7.844, 10.88], [5.279, 3.87, 8.926], [3.524, 1.142, 11.876], [10.352, 9.984, 6.73], [1.158, 2.325, 11.809], [8.866, 9.555, 12.558], [9.738, 0.863, 8.86], [9.115, 5.295, 14.75], [5.798, 6.813, 7.144], [9.099, 5.195, 10.332], [4.536, 1.378, 8.967], [9.944, 0.983, 7.26], [3.575, 8.362, 7.592], [6.187, 6.885, 13.421], [6.461, 5.6, 6.314], [7.927, 7.381, 18.664], [6.073, 9.755, 6.985], [5.581, 2.905, 12.021], [9.519, 5.755, 8.879], [6.605, 8.215, 6.833], [3.15, 3.108, 7.35], [6.627, 10.364, 8.401], [1.504, 2.949, 9.279], [10.481, 7.232, 6.989], [4.637, 1.258, 22.394], [9.992, 4.384, 15.817], [1.135, 7.979, 23.784], [1.132, 9.233, 22.201], [6.398, 0.001, 20.501], [6.384, 5.394, 22.684], [6.396, 2.728, 20.261], [1.137, 6.507, 22.396], [6.383, 4.02, 24.154], [8.131, 9.235, 22.201], [9.884, 5.396, 22.684], [4.637, 2.727, 23.786], [5.499, 4.016, 15.065], [1.292, 4.26, 19.967], [9.335, 3.042, 17.353], [8.565, 4.775, 18.24], [8.134, 6.51, 22.394], [4.03, 0.69, 16.218], [6.254, 8.061, 20.338], [1.138, 3.982, 22.204], [0.56, 3.157, 18.251], [10.093, 8.069, 19.889], [5.98, 6.543, 18.998], [0.877, 9.663, 20.079], [9.792, 6.522, 18.546], [2.886, 1.58, 24.212], [2.884, 4.021, 24.162], [9.516, 1.432, 15.996], [4.462, 3.436, 20.101], [9.88, 1.581, 24.211], [2.887, 6.831, 24.212], [6.555, 5.309, 20.517], [4.645, 1.784, 18.751], [4.593, 4.758, 16.592], [4.96, 4.646, 18.592], [6.384, 9.271, 24.159], [8.135, 1.263, 22.386], [4.635, 6.51, 22.392], [2.852, 10.19, 20.561], [9.882, 0.145, 22.685], [8.092, 8.996, 20.053], [6.383, 6.828, 24.211], [9.885, 6.831, 24.21], [4.641, 9.234, 22.199], [4.632, 3.982, 22.203], [2.884, 0.145, 22.684], [4.138, 7.462, 19.128], [9.867, 5.054, 20.486], [1.134, 1.258, 22.401], [4.63, 9.284, 19.954], [4.636, 7.979, 23.784], [8.442, 6.562, 15.452], [2.885, 9.272, 24.153], [8.135, 2.729, 23.78], [0.399, 0.966, 14.472], [0.741, 0.171, 18.384], [8.135, 3.987, 22.198], [6.389, 1.578, 24.209], [8.134, 7.979, 23.785], [9.883, 4.022, 24.155], [6.387, 0.142, 22.683], [1.251, 5.843, 18.694], [8.206, 10.202, 18.503], [8.039, 3.96, 20.122], [6.705, 1.232, 18.837], [9.77, 0.016, 20.667], [1.135, 2.731, 23.788], [5.802, 6.431, 16.955], [2.886, 5.393, 22.689], [9.88, 9.272, 24.156], [0.211, 7.765, 17.263], [3.013, 5.028, 20.601], [6.075, 4.648, 13.187], [1.752, 4.513, 15.02], [4.511, 8.74, 15.83], [2.43, 7.348, 17.592], [8.128, 4.396, 13.85], [3.049, 5.137, 13.308], [5.61, 9.89, 18.087], [1.6, 0.034, 13.035], [2.561, 2.66, 19.827], [4.594, 8.88, 12.94], [7.322, 9.093, 12.741], [7.27, 1.113, 15.073], [6.654, 7.711, 15.466], [2.504, 1.663, 17.798], [9.81, 9.768, 16.984], [3.01, 3.446, 16.744], [7.647, 9.718, 15.725], [3.056, 5.97, 16.124], [8.556, 2.307, 19.092], [3.546, 10.148, 14.24], [3.129, 9.521, 18.029]]}, "notes_on_the_results": {"known_limit": "Where our DFT code holds a lanthanide's 4f shell in the core, it uses pslibrary's PAW files with an added f projector. That projector was set by agreement with VASP, so a repeat in VASP isn't wholly independent. "}, "run_times": ["melt and quench of 2 cells with the learned potential PET-MAD, 64 runs (165 atoms): 2,097 to 5,542 s each on 4 vCPUs (AMD EPYC, Intel Xeon).", "r²SCAN relaxation in our DFT code, 128 runs (165 atoms): 341 to 6,477 s each on 16 vCPUs (AMD EPYC, Intel Xeon).", "HSE06 single point in our DFT code, 4 runs (165 atoms): 601 to 777 s each on 16 vCPUs (AMD EPYC)."]}